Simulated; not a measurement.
{"formula": "NiSO4·H2O", "space_group": "C2/c", "property": "the elastic constants, and the bulk, shear and Young's moduli", "method": {"name": "small strains, starting from the crystal as relaxed in revTPSS", "program": "VASP 6.6.1", "run_in": "revTPSS", "as_run": ["VASP strained the relaxed crystal, in revTPSS."], "by_quantity": ["bulk modulus: revTPSS, Hill's mean"], "in_general": "The cell is strained slightly along each independent direction, its atoms are relaxed, and the elastic constants are read from the stresses, in the ground state's own method and magnetic order. The moduli are Hill's means for a dense polycrystal at 0 K. They say how a perfect crystal gives at first, and nothing of when it yields or breaks. Our DFT code, VASP or ABINIT gives the forces and stresses, and our own scripts fit the constants to them. Outside our DFT code they also relax the atoms, and they correct VASP's stress for its cutoff."}, "notes": ["VASP strained the relaxed crystal, in revTPSS."], "structure": {"cell": {"a": 6.769, "b": 7.782, "c": 7.433, "beta": 116.54}, "sites": [["Ni", "4c", 0.25, 0.25, 0], ["H", "8f", 0.0884, 0.049, 0.7042], ["S", "4e", 0, 0.4146, 0.25], ["O", "4e", 0, 0.8757, 0.25], ["O", "8f", 0.0169, 0.3063, 0.0939], ["O", "8f", 0.2023, 0.4736, 0.8419]], "relaxed_in": "revTPSS", "starting_structure": "a measured one from the Crystallography Open Database"}, "values": {"bulk_modulus_in_GPa": 62, "shear_modulus_in_GPa": 33, "Young's_modulus_in_GPa": 85}, "notes_on_the_results": {"notes": ["Elastic constants in GPa (atoms relaxed under strains of about 1%, x along a and y in the plane of a and b): C₁₁ = 162, C₁₂ = 66.8, C₁₃ = 38.7, C₂₂ = 88.8, C₂₃ = 30.3, C₃₃ = 88.8, C₄₄ = 33.8, C₅₅ = 41.5, C₆₆ = 31.1, C₁₅ = −26.6, C₂₅ = −9.2, C₃₅ = −8.0, C₄₆ = 2.6.", "A polycrystal, by Hill's mean: bulk modulus 62.3 GPa, shear modulus 33.2 GPa, Young's modulus 84.6 GPa, Poisson's ratio 0.27."]}, "run_times": {"this_calculation": ["The learned potential PET-OMat, finite-difference Hessian to precondition DFT's relaxation, 9 runs (18 atoms): 9 to 12 s each on 4 vCPUs, summing to 93 s.", "VASP, revTPSS relaxation in a fixed cell for the elastic constants, 9 runs (18 atoms, 128 k-points, spin-polarised): from 6.3 min (2 steps) to 64 min (4 steps) on 32 vCPUs, summing to 3.2 h.", "Together these used 101 vCPU-hours."]}}